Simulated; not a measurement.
{"formula": "InP", "space_group": "F-43m", "property": "point defect", "of": {"defect": "P on In's site"}, "method": {"name": "DD-RSH-CAM supercell at one k-point, with the atoms relaxed from where r²SCAN+rVV10 left them after a search in PBEsol, and corrected for its size, with r²SCAN+rVV10's changes of energy in a larger supercell of 128 atoms", "program": "VASP 6.6.1, with our DFT code for the band gap and the permittivities, and pydefect 0.10.1 for the correction", "known_error": "This sort of defect wasn't checked systematically, but donors' levels deeper than 0.1 eV were 0.4 eV from measured ones on average, and anion vacancies' 0.2 eV; those tests had no larger supercell and no relaxation in the hybrid."}, "notes": ["Charges from +2 to −4 were calculated, in a supercell of 54 atoms whose images lie 12.5 Å apart. There, at one mean-value k-point, away from Γ, VASP relaxed 27 defect structures with PBEsol, and then, with r²SCAN+rVV10, the best at each charge that the defect held. A relaxation stops, often at its first step in the second functional, once it is predicted to gain under 4 meV more in the first or 8 meV in the second, and that gain is counted. One that runs out of steps may have up to 50 meV left. The size correction (after Kumagai and Oba) uses a static permittivity of 12.5.", "Only the nearest neighbours are listed, so longer bonds may be left out."], "caution": "Some of these results are doubtful; see the notes after them.", "structure": {"cell": {"a": 5.886}, "sites": [["In", "4a", 0, 0, 0], ["P", "4c", 0.25, 0.25, 0.25]], "relaxed_in": "r²SCAN+rVV10", "starting_structure": "a measured one from the Crystallography Open Database"}, "values": {"host_band_gap_eV": 1.46, "stable_charges": [2, 1, 0], "transition_levels": [{"charges": "+2/+1", "above_valence_band_eV": 0.97, "below_conduction_band_eV": 0.48}, {"charges": "+1/0", "above_valence_band_eV": 1.2, "below_conduction_band_eV": 0.26}], "capture_of_a_carrier": {"charge_before": 1, "captures": "hole", "zero_phonon_line_eV": 0.97, "relaxation_energy_eV": 0.32, "mean_phonon_energy_meV": 32, "huang_rhys_factor": 10.0, "classical_barrier_to_nonradiative_capture_eV": 0.34, "emission_peak_if_radiative_eV": 0.66, "emission_width_at_300_K_eV": 0.32}}, "ground_state": {"method": "r²SCAN+rVV10", "program": "our DFT code", "energy_above_hull_meV_per_atom": 0, "magnetic_order": "none"}, "notes_on_the_results": {"notes": ["VASP then relaxed the perfect cell and seven of the defect's structures in DD-RSH-CAM, on the same lattice but without dispersion forces. The perfect cell's atoms hardly moved. The valence-band top is the perfect cell's highest level, moved by r²SCAN's step from its k-point to the true top, and the gap of 1.5 eV is DD-RSH-CAM's by our DFT code. DD-RSH-CAM's share of exact exchange falls from 100% at short range to 10% at long range, which is the inverse of the crystal's electronic permittivity, and is half way between at 0.4 Å.", "With r²SCAN+rVV10, VASP also relaxed the states that are stable or nearly so in a larger supercell, of 128 atoms whose images lie 16.6 Å apart, and corrected them likewise. That changed their energies by −0.15 eV at +2, +0.03 eV at +1 and +0.16 eV at 0. DD-RSH-CAM wasn't run in that cell, and its energies at those charges are given the same changes. A still larger cell might move a level by up to as much again, either way.", "As the Fermi level rises through the gap, the defect's charge goes from +2 to +1, then 0. (+2/+1) lies 0.97 eV above the valence-band top and 0.48 eV below the conduction-band bottom. (+1/0) lies 1.20 eV above the valence-band top and 0.26 eV below the conduction-band bottom. No negative state was found to be stable in the gap (though the crossing (0/−1) lies only 0.43 eV inside the conduction band).", "Counting from the valence-band top, the study from r²SCAN+rVV10's energies, in HSE06's gap of 1.4 eV, has (+2/+1) at 0.78 eV; (+1/0) at 1.04 eV. That puts (+2/+1) 0.64 eV and (+1/0) 0.38 eV below HSE06's conduction-band bottom.", "At a charge of +2, it has 4 P at 2.26 Å, where In had 4 P at 2.55 Å. At a charge of +1, with one unpaired electron and 59% of the atoms' spin on three P, it has 4 P at 2.29 to 2.39 Å, where In had 4 P at 2.55 Å. At a charge of 0, it has 4 P at 2.32 to 2.49 Å, where In had 4 P at 2.55 Å.", "The defect's own relaxation in DD-RSH-CAM gained 0.00 eV at +2, 0.00 eV at +1, 0.00 eV at 0, 0.01 eV at −1, 0.01 eV at −2, 0.01 eV at −3 and 0.01 eV at −4.", "At a charge of +1 the defect can capture a hole from the valence-band top, which frees 0.97 eV. The atoms then move, by 2.4 amu^½ Å in mass-weighted distance, and give 0.32 eV to phonons, so the emission peaks at 0.66 eV. Of that relaxation, 0.04 eV is the correction for the cell's size, mostly for the ions' polarisation beyond it. The motion and its forces are only those within the cell. By the forces that set off that motion, the phonons' mean energy is 32 meV, and so the Huang–Rhys factor is 10.0. That makes the band 0.24 eV wide at half its height in the cold, and 0.32 eV at 300 K. The two states' parabolas cross 0.34 eV up, which is the classical barrier to capture without light. Any error in DD-RSH-CAM's gap passes into these energies. Stiff modes rule the phonons' mean energy, so the Huang–Rhys factor is a lower bound. This hybrid's light wasn't checked against measurement.", "The charge +1 is stable by only 0.11 eV, which is within this method's error, so it may not be stable at all.", "The remaining notes are on the crystal's structure and ground state.", "At its size, the gap in r²SCAN+rVV10 is typically 20 to 40% too narrow, by our tests, and can be under half the real one."]}, "run_times": {"this_property": ["Our DFT code, r²SCAN DFPT permittivity and Born charges with their ground state (2 atoms, 432 k-points, 2,000-point k-mesh for the density and further k-points of its own for the field's response): 9 s on 4 vCPUs (Intel Xeon).", "Our DFT code, RPA@r²SCAN dielectric matrix at one q-point with its ground state (2 atoms, 2×2×2 k-mesh, 458 empty bands, 150 eV screening cutoff): 2 s on 4 vCPUs (AMD EPYC).", "Our DFT code, DD-RSH-CAM single point (2 atoms, 7×7×7 k-mesh): 8 s on 16 vCPUs (AMD EPYC).", "Our DFT code, DD-RSH-CAM's screened stand-in single point with band energies (2 atoms, 7×7×7 k-mesh, bands at 2 k-points): 17 s on 16 vCPUs (AMD EPYC).", "Our DFT code, r²SCAN single point, 2 runs (2 atoms): 2 s (6×6×6 k-mesh) and 3 s (9×9×9 k-mesh) on 4 vCPUs (Intel Xeon).", "Our DFT code, r²SCAN single point with band energies, 3 runs (2 atoms): from 4 s (7×7×7 k-mesh, bands at 4 k-points) to 7 s (6×6×6 k-mesh, bands at 45 k-points) on 4 vCPUs, summing to 17 s.", "Our DFT code, HSE06 single point with band energies (2 atoms, 7×7×7 k-mesh, bands at 2 k-points): 11 s on 16 vCPUs (AMD EPYC).", "Our DFT code, r²SCAN DFPT Γ-point phonons, permittivity and Born charges with their ground state (2 atoms, 432 k-points, 2,000-point k-mesh for the density and further k-points of its own for the field's response): 14 s on 4 vCPUs (AMD EPYC).", "pydefect, finite-size charge corrections, 38 runs: 2 to 3 s each on 4 vCPUs, summing to 81 s.", "Its runs, timed or not, include those on the perfect crystal, and the semilocal search for the defect's structures."]}}